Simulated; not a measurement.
{"formula": "K2UCl4F2", "space_group": "P-1", "property": "electric field gradients and quadrupole couplings", "method": {"name": "r²SCAN+U (U = 1 eV on uranium)", "program": "dft", "known_error": "In our tests on 74 crystals, none a known magnet or with a U, 83 quadrupole couplings lay typically 10% from the measured ones, but small ones can be far off, and in four salts with nearly degenerate d orbitals Fe's Mössbauer splittings were mostly 1.6 to 3 times too large."}, "notes": ["The gradients are for atoms at rest. Vzz is the tensor's principal value of largest size. A coupling is the size of eQVzz/h, for the isotope's tabulated quadrupole moment Q (Stone, IAEA, INDC(NDS)-0833, 2021). A site's number counts its element's sites in the structure's order.", "Spin–orbit coupling is left out, which can move the gradients at and beside U. In our tests it moved some heavy elements' by next to nothing, and Bi's in Bi₂Se₃ by over half.", "The gradients are those of the magnetic state, whose order, uneven filling of the orbitals or slight distortion can give a site a gradient or an asymmetry that the structure's symmetry forbids. Where it makes a site's atoms differ, the largest is given. An NQR line leaves out the hyperfine field of that order, which would split it.", "The remaining notes are on the crystal's structure and ground state.", "The ground state's moments on uranium are the spins alone, without the orbital moments that spin–orbit coupling brings. The real moments on uranium, and their order, may be quite different, or they may vanish.", "In our tests on UO₂, CeO₂ and CeF₃, the gap in r²SCAN+U was about 1 to 3 eV too narrow (against the measured gaps in Chen and Kaltsoyannis, J. Phys. Chem. C 126, 11426, 2022; Lukens et al., Chemical Science, 2023; and Itoh et al., Journal of Luminescence, 2009).", "With spin–orbit coupling a gap in r²SCAN+U is usually too narrow, so it needn't be nearer the real one than the gap without.", "r²SCAN+U can choose the wrong magnetic order, or give one to a crystal that really has none."], "caution": "Some of these results are doubtful; see the notes after them.", "structure": {"cell": {"a": 5.447, "b": 6.809, "c": 6.862, "alpha": 67.24, "beta": 81.73, "gamma": 82.93}, "sites": [["K", "2i", 0.3231, 0.321, 0.3428], ["U", "1a", 0, 0, 0], ["Cl", "2i", 0.203, 0.8322, 0.3714], ["Cl", "2i", 0.2209, 0.367, 0.8647], ["F", "2i", 0.2927, 0.8775, 0.8377]], "relaxed_in": "r²SCAN+U (U = 1 eV on uranium)", "starting_structure": "a calculated one from the Alexandria database"}, "values": {"sites": {"K": {"Vzz_1e21_V_per_m2": -0.94, "asymmetry": 0.79, "isotope": "39K", "quadrupole_coupling_size_MHz": 1.37, "highest_NQR_line_MHz": 0.753}, "U": {"Vzz_1e21_V_per_m2": null}, "Cl1": {"Vzz_1e21_V_per_m2": 3.89, "asymmetry": 0.72, "Vzz_axis": "towards a neighbouring U", "isotope": "35Cl", "quadrupole_coupling_size_MHz": 7.68, "highest_NQR_line_MHz": 4.16}, "Cl2": {"Vzz_1e21_V_per_m2": 3.99, "asymmetry": 0.94, "Vzz_axis": "towards a neighbouring U", "isotope": "35Cl", "quadrupole_coupling_size_MHz": 7.88, "highest_NQR_line_MHz": 4.48}, "F": {"Vzz_1e21_V_per_m2": 2.56, "asymmetry": 0.33}}}, "ground_state": {"method": "r²SCAN+U", "program": "dft", "energy_above_hull_meV_per_atom": 28, "magnetic_order": "ferromagnetic", "kind_of_order_is_decided_in_this_method": false}, "notes_on_the_results": {"notes": ["In 10²¹ V/m², Vzz comes out as −30.8 (asymmetry 0.35) at U. That isn't given as a value, since the f shell may be partly filled, and this calculation can't be relied on for which of its orbitals are filled.", "By Löwdin's projections, Cl1's p orbital along the axis of Vzz holds 1.78 electrons, and the two across it 1.88 each on average; Cl2's p orbital along the axis of Vzz holds 1.78 electrons, and the two across it 1.88 each on average. These counts move charge from anions to cations, so they compare only between sites with like neighbours, and to about 0.03 electron. In our tests an imbalance of under 0.2 electron followed the gradient poorly.", "Where the asymmetry is near 1, Vzz's sign and axis say little.", "The remaining notes are on the crystal's structure and ground state.", "The crystal's relaxation began in space group C2/m with 9 atoms in the primitive cell, and didn't keep that symmetry.", "The magnetic order is undecided, since the lowest states are too close to rank with confidence.", "The electrons with a U may settle in several states, and this is the lowest that a search found in this cell. An order of f orbitals can distort a crystal far more here than it really does."]}, "run_times": {"this_property": ["r²SCAN+U single point with electric field gradients (9 atoms, 192 k-points, spin-polarised): 56 s on 16 vCPUs (Intel Xeon).", "r²SCAN+U single point (9 atoms, 192 k-points, spin-polarised): 66 s on 16 vCPUs (Intel Xeon).", "Together these used 33 vCPU-minutes."]}}